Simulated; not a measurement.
{"material": "amorphous Tm₂O₃ on 4H-SiC", "family": "amorphous insulators on GaN and silicon carbide", "design": {"channel": "4H-SiC", "host": "Tm", "guest": null, "share": 0.5, "nitrogen": 0}, "what": "one cell of amorphous Tm₂O₃", "formula": "Tm40O60", "method": "Quenched from the melt with the learned potential PET-MAD, which also gave the vibrations, and relaxed with its cell in r²SCAN (our DFT code). The gap with vibrations is from one snapshot, so its difference from the gap at rest is noisy. A gap is at Γ. It passes over one filled level for every 20 anions, and up to as many empty ones that are spread over fewer than ten atoms. The optical permittivity is from r²SCAN in VASP.", "check_against_measurements": {"summary": "Barriers for holes were compared with 18 photoemission values from three groups, mostly of simple oxides on GaN. A change of insulator within one group's values was 0.63 eV off, against 1.03 eV for predicting no change, but among the metal oxides alone it was hardly better than predicting no change. Barriers for electrons failed the same check (1.6 eV off, no better than no change), and oxynitrides, the interface's own dipole and the other properties are unchecked.", "properties": {"barrier for holes": {"bar": "missed, with an error in a change of 0.63 eV, where 0.5 was allowed and predicting no change gives 1.03", "least_change_taken_as_resolved": "0.65 eV"}}, "failed": {"barrier for electrons": "an error in a change of 1.63 eV, against a bar of 0.50 and 1.60 for predicting no change"}}, "known_limit": "Against 12 measured cases on GaN and SiC, ten of this method's conduction edges were within about 0.8 eV, as often high as low. MgO's was about 3 eV too low, and that of an oxide of Al and Ti 1.5 eV too high. So a change in the barrier for electrons between insulators was no better than predicting none. Where our DFT code holds a lanthanide's 4f shell in the core, it uses pslibrary's PAW files with an added f projector. That projector was set by agreement with VASP, so a repeat in VASP isn't wholly independent.", "caveats": ["The learned potential treated Tm as Lu. DFT has Tm with its 4f shell in the core, so the edges leave out any 4f levels.", "By our own rule, a cell is partly crystallised if its cations' strongest Bragg peak is over half a perfect crystal's. Glassy ones have 0.15 to 0.4 of it, and some lie between.", "The hybrid's gaps of these glasses can miss those of real films by about 2 eV either way. Silica's is 9.9 eV against a measured 8.9 (Afanas'ev and Stesmans, 2000), and MgO's barriers on GaN are 2.3 eV for holes and 0.1 for electrons, against a measured 1.2 and 2.8 (Supardan and colleagues, 2019)."], "quench_ps": 13.8, "partly_crystallised": false, "density_g_cm3": 8.693, "optical_permittivity_zz": 3.672, "gap_ev": {"r2scan": 3.585, "hse06": 4.567, "dielectric_dependent_pbe0": 5.5, "dielectric_dependent_pbe0_with_vibrations": 5.276}, "cations": {"Tm": {"anions_around": 6.0, "median_bond_angstrom": 2.227}}, "largest_force_left_ev_angstrom": 0.009, "structure_from_learned_potential": {"lattice_angstrom": [[11.379, 0.0, 0.0], [0.0, 11.379, 0.0], [0.0, 0.0, 11.379]], "sites_fractional": [["Tm", 0.8241, 0.2362, 0.1222], ["Tm", 0.3267, 0.1425, 0.2481], ["Tm", 0.8941, 0.4263, 0.8702], ["Tm", 0.4359, 0.5303, 0.583], ["Tm", 0.6599, 0.558, 0.8479], ["O", 0.0377, 0.2543, 0.5564], ["O", 0.3664, 0.5208, 0.4126], ["Tm", 0.6339, 0.2199, 0.8573], ["O", 0.3031, 0.5766, 0.8757], ["O", 0.8754, 0.064, 0.1677], ["O", 0.4266, 0.8182, 0.4154], ["O", 0.9522, 0.8846, 0.3311], ["O", 0.0251, 0.752, 0.6637], ["Tm", 0.0409, 0.8409, 0.493], ["O", 0.3527, 0.6688, 0.2297], ["O", 0.9891, 0.6571, 0.4389], ["O", 0.6637, 0.0718, 0.265], ["O", 0.8647, 0.6545, 0.1785], ["Tm", 0.3459, 0.8382, 0.5823], ["O", 0.4754, 0.277, 0.9463], ["Tm", 0.1512, 0.3321, 0.6821], ["O", 0.9792, 0.006, 0.5789], ["Tm", 0.9675, 0.6707, 0.9874], ["O", 0.1045, 0.5099, 0.6121], ["Tm", 0.9396, 0.3058, 0.4112], ["O", 0.4773, 0.0029, 0.9369], ["Tm", 0.3788, 0.4121, 0.8478], ["Tm", 0.7871, 0.5034, 0.2717], ["O", 0.0057, 0.8409, 0.9217], ["O", 0.143, 0.4694, 0.3138], ["O", 0.7027, 0.3838, 0.9288], ["O", 0.2461, 0.1677, 0.6465], ["O", 0.2881, 0.2388, 0.4085], ["Tm", 0.0818, 0.9302, 0.7401], ["O", 0.9848, 0.2937, 0.7766], ["Tm", 0.5084, 0.6539, 0.3263], ["Tm", 0.2928, 0.6224, 0.0627], ["Tm", 0.188, 0.5867, 0.4521], ["O", 0.2, 0.0396, 0.8571], ["O", 0.1795, 0.7615, 0.3848], ["Tm", 0.3177, 0.397, 0.2822], ["O", 0.7179, 0.1302, 0.9993], ["O", 0.9574, 0.0615, 0.8233], ["O", 0.8323, 0.4664, 0.4578], ["O", 0.3307, 0.8086, 0.0346], ["Tm", 0.6834, 0.4524, 0.569], ["Tm", 0.438, 0.8255, 0.8771], ["Tm", 0.1759, 0.6436, 0.7547], ["O", 0.5626, 0.691, 0.937], ["O", 0.6971, 0.3334, 0.2203], ["Tm", 0.6124, 0.2303, 0.3625], ["O", 0.7969, 0.5118, 0.7137], ["O", 0.0248, 0.561, 0.8488], ["Tm", 0.0803, 0.1858, 0.9151], ["O", 0.6011, 0.8025, 0.2332], ["O", 0.7274, 0.1383, 0.7161], ["O", 0.7333, 0.8808, 0.0272], ["O", 0.3014, 0.6597, 0.6073], ["O", 0.4933, 0.1682, 0.7219], ["Tm", 0.6877, 0.7108, 0.091], ["Tm", 0.3604, 0.1323, 0.8459], ["Tm", 0.5592, 0.9405, 0.3595], ["O", 0.1035, 0.5921, 0.0968], ["O", 0.2403, 0.8161, 0.8029], ["O", 0.5412, 0.4735, 0.734], ["O", 0.0018, 0.1374, 0.3566], ["Tm", 0.3025, 0.8457, 0.2556], ["Tm", 0.1758, 0.9004, 0.9842], ["Tm", 0.025, 0.7154, 0.2596], ["Tm", 0.598, 0.9991, 0.0896], ["O", 0.0668, 0.05, 0.0441], ["O", 0.4352, 0.992, 0.2111], ["O", 0.9211, 0.3744, 0.2348], ["O", 0.3776, 0.4604, 0.1017], ["O", 0.4677, 0.2756, 0.24], ["O", 0.2333, 0.2899, 0.8616], ["O", 0.6178, 0.5543, 0.196], ["O", 0.8039, 0.5989, 0.9581], ["O", 0.7877, 0.2065, 0.4538], ["Tm", 0.8272, 0.0327, 0.3698], ["Tm", 0.8797, 0.988, 0.9853], ["Tm", 0.5462, 0.3819, 0.1042], ["Tm", 0.9393, 0.5894, 0.6037], ["O", 0.4845, 0.8891, 0.6963], ["O", 0.1905, 0.9343, 0.5742], ["O", 0.1259, 0.8423, 0.1597], ["O", 0.505, 0.0961, 0.4743], ["O", 0.5465, 0.3477, 0.501], ["O", 0.2132, 0.0142, 0.3242], ["Tm", 0.0516, 0.0132, 0.2246], ["Tm", 0.601, 0.0276, 0.6279], ["O", 0.7012, 0.9503, 0.4857], ["Tm", 0.1504, 0.1097, 0.4888], ["Tm", 0.4031, 0.2364, 0.5651], ["Tm", 0.0809, 0.403, 0.1461], ["Tm", 0.9038, 0.1529, 0.6664], ["O", 0.2092, 0.2689, 0.1669], ["O", 0.965, 0.3133, 0.0132], ["O", 0.3304, 0.3956, 0.6615], ["O", 0.595, 0.5939, 0.4946]]}, "structure_after_r2scan": {"lattice_angstrom": [[11.36, -0.031, 0.166], [-0.031, 11.374, 0.021], [0.166, 0.021, 11.412]], "sites_fractional": [["Tm", 0.8144, 0.2527, 0.1228], ["Tm", 0.3229, 0.1381, 0.2451], ["Tm", 0.9024, 0.4289, 0.8753], ["Tm", 0.4715, 0.5171, 0.5609], ["Tm", 0.6663, 0.5504, 0.8427], ["O", 0.0399, 0.2571, 0.5621], ["O", 0.3748, 0.5093, 0.4049], ["Tm", 0.6348, 0.2241, 0.8645], ["O", 0.3052, 0.5765, 0.874], ["O", 0.8762, 0.0847, 0.1721], ["O", 0.4218, 0.8117, 0.4125], ["O", 0.9454, 0.8974, 0.3336], ["O", 0.0301, 0.7493, 0.6665], ["Tm", 0.0286, 0.8425, 0.4987], ["O", 0.3244, 0.6605, 0.2395], ["O", 0.9529, 0.6718, 0.4404], ["O", 0.6583, 0.0728, 0.2637], ["O", 0.851, 0.6563, 0.1813], ["Tm", 0.3465, 0.8361, 0.5887], ["O", 0.4739, 0.2812, 0.9441], ["Tm", 0.1565, 0.3375, 0.6801], ["O", 0.9813, 0.0081, 0.5912], ["Tm", 0.9702, 0.6725, 0.9903], ["O", 0.1075, 0.5147, 0.6047], ["Tm", 0.9634, 0.3241, 0.4075], ["O", 0.4804, 0.0023, 0.937], ["Tm", 0.3846, 0.4152, 0.836], ["Tm", 0.7596, 0.5148, 0.3012], ["O", 0.0129, 0.8414, 0.9205], ["O", 0.1292, 0.4475, 0.3341], ["O", 0.7026, 0.3829, 0.9454], ["O", 0.2428, 0.1672, 0.6477], ["O", 0.2902, 0.2322, 0.408], ["Tm", 0.0865, 0.9291, 0.7425], ["O", 0.998, 0.2956, 0.7852], ["Tm", 0.4986, 0.6522, 0.3078], ["Tm", 0.2859, 0.6187, 0.0637], ["Tm", 0.2061, 0.5885, 0.4479], ["O", 0.2044, 0.0391, 0.8605], ["O", 0.1625, 0.7588, 0.3887], ["Tm", 0.3095, 0.3887, 0.2818], ["O", 0.7209, 0.1285, 0.9977], ["O", 0.9592, 0.066, 0.8309], ["O", 0.8428, 0.4548, 0.4796], ["O", 0.3308, 0.8025, 0.0318], ["Tm", 0.7138, 0.3638, 0.5896], ["Tm", 0.441, 0.8238, 0.8729], ["Tm", 0.1824, 0.6415, 0.7467], ["O", 0.5688, 0.6912, 0.9232], ["O", 0.6838, 0.3453, 0.226], ["Tm", 0.6022, 0.2312, 0.355], ["O", 0.8052, 0.4877, 0.7187], ["O", 0.0359, 0.5599, 0.8562], ["Tm", 0.0876, 0.1897, 0.9216], ["O", 0.5915, 0.808, 0.2171], ["O", 0.733, 0.1987, 0.6984], ["O", 0.7395, 0.8819, 0.0262], ["O", 0.3193, 0.6507, 0.5988], ["O", 0.4975, 0.1692, 0.7205], ["Tm", 0.6899, 0.7079, 0.0819], ["Tm", 0.3643, 0.1332, 0.8478], ["Tm", 0.5576, 0.9354, 0.3602], ["O", 0.097, 0.5915, 0.1066], ["O", 0.2531, 0.8156, 0.7883], ["O", 0.5558, 0.4572, 0.728], ["O", 0.0006, 0.1426, 0.367], ["Tm", 0.2912, 0.8436, 0.2617], ["Tm", 0.1767, 0.9003, 0.9877], ["Tm", 0.0055, 0.7239, 0.2659], ["Tm", 0.5957, 0.9907, 0.092], ["O", 0.0686, 0.0484, 0.0456], ["O", 0.4307, 0.9883, 0.2139], ["O", 0.9069, 0.386, 0.2384], ["O", 0.37, 0.4593, 0.1073], ["O", 0.4607, 0.2726, 0.2339], ["O", 0.2406, 0.2908, 0.8577], ["O", 0.6074, 0.5586, 0.1779], ["O", 0.8088, 0.601, 0.9493], ["O", 0.7769, 0.2248, 0.4502], ["Tm", 0.8242, 0.0494, 0.3689], ["Tm", 0.8816, 0.9969, 0.994], ["Tm", 0.5425, 0.388, 0.1024], ["Tm", 0.9339, 0.5827, 0.5998], ["O", 0.4912, 0.8949, 0.6914], ["O", 0.19, 0.9309, 0.5719], ["O", 0.1199, 0.8459, 0.1635], ["O", 0.502, 0.0894, 0.4776], ["O", 0.5502, 0.3429, 0.5043], ["O", 0.2082, 0.0123, 0.3277], ["Tm", 0.0503, 0.0234, 0.2277], ["Tm", 0.6029, 0.0344, 0.6241], ["O", 0.701, 0.9551, 0.4841], ["Tm", 0.1487, 0.106, 0.4924], ["Tm", 0.3996, 0.2321, 0.5652], ["Tm", 0.0717, 0.4054, 0.1522], ["Tm", 0.9163, 0.1604, 0.6768], ["O", 0.1965, 0.261, 0.1678], ["O", 0.9665, 0.3157, 0.0188], ["O", 0.3392, 0.3987, 0.6524], ["O", 0.6159, 0.5759, 0.4342]]}, "run_times": ["r²SCAN and HSE06 on the channel's crystal in our DFT code (8 atoms): 8 s on 16 vCPUs (Intel Xeon).", "melt, quench and vibrations of the glass with PET-MAD, 6 runs (100 atoms): 1,040 to 2,305 s each on 4 vCPUs (AMD EPYC, Intel Xeon).", "r²SCAN relaxation of the glass in our DFT code, 6 runs (100 atoms): 101 to 878 s each on 16 vCPUs (AMD EPYC, Intel Xeon).", "levels of the glass in our DFT code, once with HSE06 and twice with dielectric-dependent PBE0, 6 runs (100 atoms): 205 to 472 s each on 16 vCPUs (AMD EPYC, Intel Xeon).", "melt and quench of the insulator on the channel with PET-MAD, 10 runs (270 atoms): 822 to 1,929 s each on 16 vCPUs (AMD EPYC, Intel Xeon).", "r²SCAN relaxation of the stack in our DFT code, 10 runs (366 atoms): 177 to 464 s each on 16 vCPUs (AMD EPYC, Intel Xeon)."]}